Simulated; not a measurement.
{"formula": "MgCr2Pd8", "space_group": "C2/m", "property": "altermagnetism and spin splitting", "method": {"name": "r²SCAN", "program": "dft", "known_error": "Its classing of a given order agreed with a second analysis for all 137 antiferromagnets in our tests, so it is as sure as the calculated order and structure."}, "notes": ["In the calculated order, spins are opposed in all of the Cr–Cr pairs at 2.84 Å and in none at 3.95 Å. The real crystal's pattern can be another.", "The remaining notes are on the crystal's structure and ground state.", "r²SCAN puts the magnetic metals Cr, Fe and Co too low in energy beside many of their compounds, so one that has been made can seem unstable, most of all where that element is among its competing phases.", "A non-collinear magnetic order, of which none was calculated, may be lower.", "r²SCAN can give a metal moments that are too large, or that the real one lacks, and can choose the wrong order."], "structure": {"cell": {"a": 13.945, "b": 3.953, "c": 6.193, "beta": 106.26}, "sites": [["Mg", "2a", 0, 0, 0], ["Cr", "4i", 0.274, 0, 0.3588], ["Pd", "4i", 0.096, 0, 0.4608], ["Pd", "4i", 0.1816, 0, 0.9179], ["Pd", "4i", 0.3581, 0, 0.8059], ["Pd", "4i", 0.4548, 0, 0.2718]], "relaxed_in": "r²SCAN", "starting_structure": "a calculated one from the Alexandria database"}, "values": {"is_altermagnet": false, "largest_spin_moment_within_a_sphere_μB": 3.25}, "ground_state": {"method": "r²SCAN", "program": "dft", "energy_above_hull_meV_per_atom": 17, "magnetic_order": "antiferromagnetic"}, "notes_on_the_results": {"notes": ["It isn't an altermagnet, since an inversion takes one spin's atoms to the other's, which makes the two spins' bands the same at every k-point. None of the orders that were searched is one."]}}